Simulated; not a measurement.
{"title": "Cl• breaking the Si–Ge dimer bond of (*GeCl)(*Si)₂SiCl, from the Si side, on Si₀.₅Ge₀.₅(100)-(2×1), with one Cl on each dimer atom, at site 6", "sort": "a radical's attack on a dimer bond", "process": "chemical etching, by neutral molecules or atoms in a vacuum, with no ions, light or solvent", "equation": "(*GeCl)(*Si)₂SiCl + Cl(g) → (*Si)₂SiCl₂ + *GeCl•", "notation": "A star marks an atom that is bound to the rest of the solid, a dot a dangling bond, and (g) one molecule or atom in the gas.", "surface": "Si₀.₅Ge₀.₅(100)-(2×1), with one Cl on each dimer atom.", "molecules": ["Cl, chlorine atom"], "series": [{"series": "A radical breaks one of a surface atom's bonds (the surface: Si₀.₅Ge₀.₅(100)-(2×1), with one Cl on each dimer atom; the site: 6; the bond: to *GeCl (a dimer bond); the atom's end groups: Cl; the atom's bonds to the solid: 3; the atom that the radical attacks: the reacting one)", "what_changes": "the etchant", "here": "Cl"}, {"series": "A radical breaks one of a surface atom's bonds (the etchant: Cl; the surface: Si₀.₅Ge₀.₅(100)-(2×1), with one Cl on each dimer atom; the site: 6; the atom's end groups: Cl; the atom's bonds to the solid: 3; the atom that the radical attacks: the reacting one; the kind of bond: one to the solid)", "what_changes": "the bond", "here": "to *GeCl (a dimer bond)"}, {"series": "A radical breaks one of a surface atom's bonds (the etchant: Cl; the atom's end groups: Cl; the atom's bonds to the solid: 3; the atom that the radical attacks: the reacting one; the kind of bond: one to the solid)", "what_changes": "the surface and its site, and where an atom has unlike bonds the one that breaks", "here": "Si₀.₅Ge₀.₅(100)-(2×1), with one Cl on each dimer atom; site 6; (*GeCl)(*Si)₂SiCl; bond to *GeCl (a dimer bond)"}, {"series": "A radical breaks one of a surface atom's bonds (the etchant: Cl; the surface: Si₀.₅Ge₀.₅(100)-(2×1), with one Cl on each dimer atom; the site: 6; the atom's end groups at first: Cl; the atom that the radical attacks: the reacting one; the kind of bond: one to the solid; the earlier steps' gas: Cl₂)", "what_changes": "the number of earlier steps on that atom, and where an atom has unlike bonds the one that breaks", "here": "0, (*GeCl)(*Si)₂SiCl, bond to *GeCl (a dimer bond)"}, {"series": "A radical breaks one of a surface atom's bonds (the etchant: X; the surface: Si₀.₅Ge₀.₅(100)-(2×1), with one X on each dimer atom; the site: atom 55, (*GeX)(*Si)₂SiX; the bond: to *GeX (a dimer bond); the atom's end groups: X; the atom's bonds to the solid: 3; the atom that the radical attacks: the reacting one)", "what_changes": "the halogen X", "here": "Cl"}], "method": {"slab": "The slab was cut from the bulk crystal, with 7 atomic layers and an H-capped back. The lowest 2 layers and their H are held. For this record DFT relaxed all but the 32 held atoms of the slab's 80 (Ge₂₈Si₂₈H₁₆Cl₈), in a periodic cell of 11.07 by 11.07 Å at 90° (1.22 nm²) that is 27.5 Å high.", "dft": "Plane-wave PAW DFT, with a cutoff of 510 eV (around which the plane waves fade out), a 2×2 mesh of k-points shifted from Γ by 0.5 and 0.5 of a step, Gaussian smearing of 0.01 eV and a dipole correction. Each gas is one molecule in a box, at the same cutoff. Structures were converged on r²SCAN+rVV10's own forces, to 0.03 eV/Å unless a doubt says otherwise, by our optimiser, in which a learned potential only chooses the next point. Each energy is then a single point with a search for lower electronic states, magnetic ones included. The values in HSE06-D3(BJ), rev-vdW-DF2 and RPBE are such single points on r²SCAN+rVV10's structures, and not those methods' own minima or saddles. RPBE has no dispersion term, so can put a state that dispersion binds, as it does a large adsorbed molecule, far too high.", "search": "Paths were searched with the potential PET-MAD (PET-MAD-S 1.6, learned from r²SCAN without spin), with D3(BJ) added. From 1 choice of reacting atoms it relaxed 95 poses with the bonds half made, tried to climb from 2 of them to saddles, and drove the bonds from 10 other starts, and found 10 paths, repeats included. The lowest paths, if any, were then tried in DFT. A lower path, or another reaction altogether, may exist. Any barrier between the gas and the path's start wasn't searched for in DFT. Beside those counts, a second search from 21 new starts, with another learned potential, offered DFT no further path. Paths that begin after some other reaction were refused. The lowest product was also sought by a second search, from new starts. Products with no other broken bond were also sought from every side of the bond. DFT also relaxed an adsorbed form that an earlier search had met on this surface, for this step or another. That gave the adsorbed complex, in which the gas lies 5.3 Å from the nearest of the surface's reacting atoms. DFT's best path from those searches strayed from the named mechanism, with its top at -0.21 eV from the reactants apart in r²SCAN+rVV10. In a further try DFT led the etchant to the bond along 5 open lines, which PET-MAD had helped to choose. On a line, one of the etchant's atoms was held near points 0.2 Å apart while the rest relaxed roughly, and was then let go. Saddles were sought freely from the humps of any line that ended as asked. Of 5 starts, 4 gave the step's new bonds with no other change, and 1 took the etchant to another atom or bond. The path that is given came from that try.", "clusters": "A value “on a cluster” is the slab's in HSE06-D3(BJ), plus the named method's less HSE06-D3(BJ)'s on H12Cl3Ge3Si6, which is cut from each structure around the reacting atoms, with H on its 12 cut bonds. A gas is its own cluster. Those runs are the DFT code's, all-electron and scalar-relativistic, with the functionals in x2c-TZVPPall with added diffuse functions, and with no counterpoise correction. Whatever the cluster leaves out, such as most of a molecule's binding by dispersion, stays the hybrid's. As a test of the cut, the change from r²SCAN+rVV10 to HSE06-D3(BJ) in the reaction energy differs by 0.02 eV between cluster and slab, or 1% of that value.", "zero_point_terms": "They are harmonic, from the vibrations of 9 atoms at and around the reacting bonds, with all the others held.", "warnings": "The optimiser's points go through the program's interface for dynamics, which can warn of a trajectory's energy whenever the search jumps to an unrelated structure. A real change of electronic state at a given structure shows against its single point, and is then listed as a doubt."}, "known_errors": ["For five abstractions of H from silanes and germane by H or Br atoms in the gas, whose measured activation energies are 0.03 to 0.22 eV, r²SCAN+rVV10 and HSE06-D3(BJ) gave no barrier, and CCSD(T) on r²SCAN+rVV10's paths was 67% too low, so all missed our mark. The highest step of one atom's removal didn't predict the measured activation energies of eight whole etches of Si and SiO₂, and missed our mark. Three of those, all by halogens or their atoms, had a stage for which no path to a stable product was found, and the other five were off by 0.8 eV on average (about 80%).", "In a random 44 steps with a whole barrier, a harder search from another seed moved that by a mean 0.04 eV (3%), and lowered no highest saddle by over 0.05 eV, but in two it found only a barrier 0.3 or 0.5 eV (5 or 48%) higher. Of eight with a partial or stray path, it lowered one by 1.05 eV (75% of those barriers' mean). Of 11 with no barrier, it gave a saddle in one. ", "Energies are electronic ones, extrapolated to no smearing, with no zero-point, thermal or entropy terms and no spin–orbit coupling. They hold for this slab and coverage, and the slab's size wasn't varied for this case."], "doubts": ["Semilocal DFT spreads an unpaired electron too widely, which usually lowers a radical's barriers, and can remove them.", "Spin–orbit coupling is left out. It lowers a free halogen atom more than a bound one, so energies from the gas are too low, slightly for Cl and most for I.", "The alloy is one random arrangement, with each layer half Ge and every dimer Si–Ge, whereas Ge gathers at a real face."], "reacting_bonds": {"mechanism_searched": "The radical binds to the reacting Si atom, and the bond parts. An attack on the bond's other atom is another step.", "site_and_mechanism": "directly", "bonds_to_form": ["Si55–Cl81"], "bonds_to_break": ["Si55–Ge54"]}, "outcome": "No barrier was found along this path. DFT followed it to the reacted state. It starts 0.21 eV below the reactants apart, with the gas's nearest atom 3.5 Å from one of the surface's. The etchant was led in along one line, and was let go 2.4 Å from the atom at which it was aimed. From any point to a later one the energy rose by no more than 0.03 eV. The gas can also stay whole, as the adsorbed complex, and the barrier from that is unknown. On that line the radical first bound to the bond's other atom, and was led on from there. A free one would probably rest there, and the barrier onward from there isn't given.", "values": [{"quantity": "barrier from the path's start to its end, for a radical that is led past another atom"}, {"quantity": "adsorption energy", "definition": "The energy of the adsorbed complex less that of the reactants apart. It's negative where the gas binds, before it reacts. Only places near the reacting sites were searched.", "eV": {"r²SCAN+rVV10": -0.32, "HSE06-D3(BJ)": -0.24, "rev-vdW-DF2": -0.44, "RPBE": -0.12, "ωB97M-V on a cluster": -0.22}, "agreement": "The slab's 3 methods with dispersion agree on the sign, and span 0.20 eV, or 62% of r²SCAN+rVV10's value. RPBE, without dispersion, has the same sign as r²SCAN+rVV10.", "zero_point_term_to_add_eV": {"r²SCAN+rVV10": 0.01}}, {"quantity": "reaction energy", "definition": "The energy of the path's end less that of the reactants apart. It's negative where the step releases energy. The product is the minimum in which this path ends, and may not be the lowest.", "eV": {"r²SCAN+rVV10": -1.92, "HSE06-D3(BJ)": -1.87, "rev-vdW-DF2": -1.9, "RPBE": -1.1, "ωB97M-V on a cluster": -1.93}, "agreement": "The slab's 3 methods with dispersion agree on the sign, and span 0.05 eV, or 3% of r²SCAN+rVV10's value. RPBE, without dispersion, has the same sign as r²SCAN+rVV10.", "zero_point_term_to_add_eV": {"r²SCAN+rVV10": 0.04}}], "notes": ["A separate search over sites and conformers found no product of this equation alone that lies more than 0.05 eV below this path's."], "states": {"about": "All of these are r²SCAN+rVV10's, unless a key names another method. An atom's number is its place in the cell, and a bonded neighbour is any atom within about 1.3 times the sum of the covalent radii, which at a saddle can be a mere contact. Energies count from the surface before the step, with any arriving gas far away. Bader's charges are left out where their basins were doubtful, and on a slab with covalent bonds between like atoms, where their signs can mislead. Löwdin's are on another scale, and are too positive by the electrons that their orbitals miss, as their mean shows. Atoms' moments are Hirshfeld's. A slab's gap and edges are those of the whole thin slab at its k-points, surface states and underside included, so they aren't the material's own. Those points omit Γ, so they can overstate even the slab's gap, and serve only to compare states. The dipole is the whole cell's, and is positive where its positive end is on top.", "in_order": [{"state": "the surface before the step", "is": "a minimum", "lengths_Å": {"Si55–Ge54": 2.47}, "bonded_neighbours_Å": {"Ge54": "Cl78 2.16, Si43 2.41, Si55 2.47, Ge46 2.44", "Si55": "Cl79 2.05, Si47 2.35, Si48 2.36, Ge54 2.47"}, "loewdin_charges_e": {"Ge54": 0.27, "Si55": 0.4, "mean of all atoms": 0.04}, "gap_eV": {"r²SCAN+rVV10": 1.48, "HSE06-D3(BJ)": 1.89}, "band_edges_from_the_vacuum_eV": {"r²SCAN+rVV10": {"highest_filled": -6.31, "lowest_empty": -4.83}, "HSE06-D3(BJ)": {"highest_filled": -6.61, "lowest_empty": -4.71}}, "dipole_e_Å": -0.9}, {"state": "the arriving gas", "is": "an atom of Cl", "bonded_neighbours_Å": {"Cl81": "none"}, "loewdin_charges_e": {"Cl81": 0.01, "mean of all atoms": 0.01}, "moments_muB": {"molecule": 1.0, "Cl81": 1.0}}, {"state": "the adsorbed complex", "is": "a minimum off the path, the lowest that was found with the gas whole, which may lie at another site", "energy_eV": -0.32, "lengths_Å": {"Cl81–Cl76": 2.73, "Cl81–Cl75": 3.5}, "bonded_neighbours_Å": {"Cl75": "Si51 2.04", "Cl76": "Ge52 2.19", "Cl81": "none"}, "loewdin_charges_e": {"Cl75": -0.14, "Cl76": -0.11, "Cl81": -0.18, "mean of all atoms": 0.04}, "moments_muB": {"cell": 1.0, "Cl81": 0.75, "Cl76": 0.15}, "gap_eV": {"r²SCAN+rVV10": 0.32, "HSE06-D3(BJ)": 0.89}, "dipole_e_Å": -1.16}, {"state": "the path's start", "is": "no minimum, but the outer end of the line along which the etchant was led", "energy_eV": -0.21, "lengths_Å": {"Si55–Cl81": 5.08, "Si55–Ge54": 2.47}}, {"state": "the path's end", "is": "a minimum", "energy_eV": -1.92, "lengths_Å": {"Si55–Cl81": 2.07, "Si55–Ge54": 3.46}, "bonded_neighbours_Å": {"Ge54": "Cl78 2.15, Si43 2.38, Ge46 2.41", "Si55": "Cl79 2.05, Cl81 2.07, Si47 2.35, Si48 2.36", "Cl81": "Si55 2.07"}, "loewdin_charges_e": {"Ge54": 0.27, "Si55": 0.64, "Cl81": -0.14, "mean of all atoms": 0.04}, "moments_muB": {"cell": 1.0, "Ge54": 0.42}, "gap_eV": {"r²SCAN+rVV10": 0.83, "HSE06-D3(BJ)": 1.19}, "dipole_e_Å": -0.86}]}, "structures": {"about": "Positions in Å of the reacting groups and the atoms that hold them, with the vacuum along +z. The minima and saddles are r²SCAN+rVV10's. The slab is periodic in its plane, so two bonded atoms may be printed a cell apart.", "the path's start": "Si43 4.10 9.77 13.85; Ge46 1.29 6.97 13.92; Si47 -1.29 9.63 13.89; Si48 1.44 12.37 13.82; Ge54 2.24 8.88 15.10; Si55 0.48 10.62 15.06; Cl78 2.66 8.43 17.17; Cl79 -0.01 11.10 16.98; Cl81 0.44 8.86 19.83", "the path's end": "Si43 4.17 9.77 13.81; Ge46 1.28 6.89 13.88; Si47 -1.29 9.62 13.92; Si48 1.44 12.36 13.83; Ge54 2.51 8.60 15.05; Si55 0.06 11.04 15.21; Cl78 3.26 7.87 16.93; Cl79 -1.26 12.37 16.06; Cl81 0.91 10.29 16.94"}, "run_times": ["search for the step's paths with the learned potential PET-MAD and D3(BJ) (81 atoms): 574 s on 16 vCPUs (AMD EPYC).", "starts for a second search with the learned potential PET-MAD and D3(BJ) (81 atoms): 172 s on 8 vCPUs (AMD EPYC).", "searches for saddles and their ends with a learned potential, and not DFT (81 atoms): 66 s on one shared H100.", "r²SCAN+rVV10 relaxation, with the learned potential PET-MAD choosing the steps, 7 runs (80 to 81 atoms): 54 to 2,355 s each on 16 vCPUs (AMD EPYC, AMD EPYC 9755, Intel Xeon).", "r²SCAN+rVV10 single point, with a search for lower electronic states, 14 runs (80 to 81 atoms): 100 to 655 s each on 16 vCPUs (AMD EPYC, AMD EPYC 9755, Intel Xeon, Intel Xeon 6975P-C).", "r²SCAN+rVV10 relaxation of a molecule in the DFT code, with the learned potential PET-MAD choosing the steps (1 atoms): 75 s on 8 vCPUs (AMD EPYC).", "r²SCAN+rVV10 single point of a molecule in the DFT code, with a search for lower electronic states (1 atoms): 127 s on 8 vCPUs (AMD EPYC).", "r²SCAN+rVV10 search for saddles and their ends in the DFT code, with the learned potential PET-MAD choosing the steps (81 atoms): 9,150 s on 16 vCPUs (Intel Xeon).", "search for the lowest product with the learned potential PET-MAD and D3(BJ) (81 atoms): 120 s on 16 vCPUs (Intel Xeon).", "first guesses at the step's saddles with the learned potential PET-MAD and D3(BJ) (81 atoms): 213 s on 16 vCPUs (AMD EPYC).", "relaxations with a learned potential, and not DFT (81 atoms): 13 s on one shared H100.", "checks of the proposed structures with the learned potential PET-MAD and D3(BJ) (81 atoms): 15 s on 8 vCPUs (Intel Xeon).", "rev-vdW-DF2 single point of a molecule in the DFT code, with a search for lower electronic states (1 atoms): 102 s on 8 vCPUs (AMD EPYC).", "RPBE single point of a molecule in the DFT code, with a search for lower electronic states (1 atoms): 35 s on 8 vCPUs (AMD EPYC).", "HSE06-D3(BJ) single point of a molecule in the DFT code, with a search for lower electronic states (1 atoms): 33 s on 8 vCPUs (AMD EPYC).", "rev-vdW-DF2 single point, with a search for lower electronic states (80 atoms): 73 s on 16 vCPUs (AMD EPYC).", "RPBE single point, with a search for lower electronic states (80 atoms): 45 s on 16 vCPUs (AMD EPYC).", "HSE06-D3(BJ) single point, with a search for lower electronic states (80 atoms): 18 s on one H200.", "rev-vdW-DF2 single points on 5 structures in the DFT code, with a search for lower electronic states (81 atoms): 916 s on 16 vCPUs (AMD EPYC 9755).", "RPBE single points on 5 structures in the DFT code, with a search for lower electronic states (81 atoms): 778 s on 16 vCPUs (AMD EPYC 9755).", "HSE06-D3(BJ) single points on 5 structures in the DFT code, with a search for lower electronic states (81 atoms): 127 s on one H100.", "r²SCAN+rVV10 force constants by finite differences in the DFT code, 7 runs (80 to 81 atoms): 779 to 3,026 s each on 16 vCPUs (AMD EPYC, AMD EPYC 9755, Intel Xeon).", "r²SCAN+rVV10 force constants by finite differences in the DFT code (1 atoms): 80 s on 8 vCPUs (AMD EPYC).", "search for open lines to the bond with the learned potential PET-MAD and D3(BJ) (81 atoms): 767 s on 16 vCPUs (AMD EPYC).", "r²SCAN+rVV10 search for a direct attack in the DFT code, with the learned potential PET-MAD choosing the steps, 5 runs (81 atoms): 3,944 to 10,331 s each on 16 vCPUs (Intel Xeon).", "search for an intact product with the learned potential PET-MAD and D3(BJ) (81 atoms): 351 s on 16 vCPUs (AMD EPYC).", "rev-vdW-DF2 single points on 2 structures in the DFT code, with a search for lower electronic states (81 atoms): 436 s on 16 vCPUs (AMD EPYC 9755).", "RPBE single points on 2 structures in the DFT code, with a search for lower electronic states (81 atoms): 376 s on 16 vCPUs (AMD EPYC 9755).", "HSE06-D3(BJ) single points on 2 structures in the DFT code, with a search for lower electronic states (81 atoms): 51 s on one H100.", "single points of a molecule or a capped cluster in HSE06-D3(BJ), ωB97M-V, r²SCAN+rVV10, in a triple-zeta basis, in the DFT code, 4 runs (1 to 24 atoms): 4 to 644 s each on 8 vCPUs (AMD EPYC, Intel Xeon)."]}